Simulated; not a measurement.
{"formula": "Na2AmAtO6", "space_group": "R-3", "property": "effective masses", "method": {"name": "r²SCAN without spin–orbit coupling or phonons, as the bare bands' conductivity masses, averaged over each edge's carriers at 300 K", "program": "The DFT code and BoltzTraP2 26.3.1"}, "notes": ["A carrier's mass is the harmonic mean over directions.", "The distance to the next band is the least at one k-point, among the states within 0.1 eV of the edge.", "The masses are averaged over magnetic domains.", "The moments are held in their order, which a real crystal may have lost at 300 K. Another order, even of nearly the same energy, can halve or double a heavy mass.", "In reality an actinide's 5f bands are much changed by spin–orbit coupling and by correlation, which are left out, so the figures for any edge that is made of them are only a rough guide.", "The remaining notes are on the crystal's structure and ground state.", "Nearly all the compounds of Am and At from which the hull is built are copies of like elements' compounds, so a missing competing phase is likelier than usual.", "Spin–orbit coupling, left out unless a result names it, is strong in At. In our r²SCAN tests it raised four astatides' formation energies by 0.2 eV per At atom, lowered KAtF₄'s by as much, and narrowed the astatides' gaps by up to 0.9 eV.", "A partly filled 5f shell has several states in r²SCAN, and a calculation can end in one that is up to 0.1 eV per atom above the lowest, with another gap and another ranking of the magnetic orders. In our tests against measurement, r²SCAN bound trivalent americium too weakly, by about 0.8 eV for each Am atom, and tetravalent by 0.4. So it can make americium divalent where it really isn't.", "r²SCAN puts the filled 5f levels of americium too high and the empty ones too low, so the real gap may be much wider than r²SCAN's, as it was by 1.5 to 2 eV in our tests of three dioxides.", "With spin–orbit coupling a gap in r²SCAN is usually too narrow, so it needn't be nearer the real one than the gap without.", "r²SCAN can choose the wrong magnetic order, or give one to a crystal that really has none."], "caution": "Some of these results are doubtful; see the notes after them.", "values": {"electron_mass_mₑ": 1.9, "electron_masses_by_direction_mₑ": {"in the ab plane": 1.7, "along c": 2.2}, "electron_density_of_states_mass_mₑ": 3.3, "effective_density_of_conduction_states_at_300_K_per_cm3": 1.5e+20, "distance_to_the_next_conduction_band_of_its_spin_eV": 0.13, "hole_mass_mₑ": 7.7, "hole_masses_by_direction_mₑ": {"in the ab plane": 6.6, "along c": 12}, "hole_density_of_states_mass_mₑ": 10, "effective_density_of_valence_states_at_300_K_per_cm3": 8.1e+20, "distance_to_the_next_valence_band_of_its_spin_eV": 0.0}, "structure": {"cell": {"a": 5.782, "c": 14.486}, "sites": [["Na", "6c", 0, 0, 0.2402], ["Am", "3a", 0, 0, 0], ["At", "3b", 0, 0, 0.5], ["O", "18f", -0.0019, 0.4038, 0.2482]], "relaxed_in": "r²SCAN", "starting_structure": "a guess, made by putting other elements into another crystal's structure, with its cell estimated from like compounds, by learned potentials and a fit to DFT's volumes"}, "ground_state": {"method": "r²SCAN", "program": "dft", "energy_above_hull_meV_per_atom": 46, "magnetic_order": "antiferromagnetic"}, "notes_on_the_results": {"notes": ["The magnetic cell is twice as large as the crystal's primitive cell. That folds the bands, so the next band can be the same one, brought from another wavevector.", "The remaining notes are on the crystal's structure and ground state.", "The ground state's moments on americium are the spins alone, without the orbital moments that spin–orbit coupling brings. The real moments on americium, and their order, may be quite different, or they may vanish."], "on_the_method": {"known_error": "We have no test on magnets or on bands as narrow as its holes', whose masses depend strongly on the functional, and whose real carriers often hop as small polarons."}}, "run_times": {"this_property": ["r²SCAN single point with band energies, 5 runs (20 atoms, 168 k-points, spin-polarised): from 74 s (bands at 320 k-points) to 3.0 min (bands at 296 k-points) on 16 vCPUs, summing to 10 min.", "BoltzTraP2, band interpolation and Boltzmann transport (20 atoms, 18 bands, 619 irreducible k-points): 17 s on 4 vCPUs (AMD EPYC).", "Together these used 2.8 vCPU-hours."]}}